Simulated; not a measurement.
{"formula": "MgMo2Si2", "space_group": "P4/mbm", "property": "surface energy and work function", "of": {"face": "(1 0 0)", "terminations": ["Mg, with Si at 0.85 Å beneath it as cut", "Si, with Mo at 0.25 Å beneath it as cut"]}, "method": {"name": "r²SCAN on a slab", "program": "dft", "known_error": "In our r²SCAN tests, work functions were 0.2 eV too low on average and up to 0.7 (37 faces of 16 crystals), and five elements' mean surface energies within 21% of measurement; compounds' are untested."}, "notes": ["The surface stress is rough: in our test on one face of a metal, it went from 0.8 to 1.9 N/m with the mesh and the thickness.", "The slab's two sides differ, so its energy and stress are their means, and any pair of numbers is in the order of the terminations.", "The slab is bare and stoichiometric. A learned potential (PET-OMat) chose its cut and starting positions, from which r²SCAN relaxed it, with its middle held. A reconstruction may have been missed, and no other thickness was tried."], "caution": "The crystal's structure or ground state is in some doubt; see the notes after the results.", "structure": {"cell": {"a": 6.605, "c": 3.324}, "sites": [["Mg", "2a", 0, 0, 0], ["Mo", "4h", 0.1668, 0.6668, 0.5], ["Si", "4g", 0.3716, 0.8716, 0]], "relaxed_in": "r²SCAN", "starting_structure": "a calculated one from the Alexandria database", "slab": {"atoms": 20, "thickness_A": 13.2, "surface_cell": {"a": 3.32, "b": 6.61, "gamma": 90.0}}}, "values": {"mean_surface_energy_J_per_m2": 2.2, "work_function_eV": [3.35, 4.54], "mean_tensile_surface_stress_averaged_over_directions_N_per_m": 2.6, "outer_atoms_move_out_from_slab_middle_A": [{"Mg": 0.06}, {"Si": -0.02}]}, "ground_state": {"method": "r²SCAN", "program": "dft", "energy_above_hull_meV_per_atom": 3, "magnetic_order": "none"}, "notes_on_the_results": {"notes": ["The cut breaks 18.2 Mg–Mo (2.97 Å), 18.2 Mo–Si (2.57 Å), 9.1 Mg–Si (2.60 Å), 4.6 Mo–Mo (3.12 Å) and 4.6 Si–Si (2.40 Å) bonds per nm², for the two new faces together.", "Another cut of this face gives 2.2 J/m².", "The remaining notes are on the crystal's structure and ground state.", "The ground state's bands, in r²SCAN, touch or overlap only slightly, and that functional can close a real gap."]}, "run_times": {"this_property": ["The learned potential PET-OMat, first guess at the structure, which DFT may not use (10 atoms): 12 s on 4 vCPUs (AMD EPYC).", "The learned potential PET-OMat, screening and relaxations of candidate slabs, 4 runs (at most 112 atoms): from 29 s (1 face) to 3.1 min (11 faces) on 16 vCPUs, summing to 5.1 min.", "r²SCAN relaxation in a fixed cell, 7 runs (cell with vacuum): from 24 s (40 atoms, 33 k-points, 6 steps) to 2.4 min (60 atoms, 22 k-points, 6 steps) on 16 vCPUs, summing to 6.4 min.", "r²SCAN single point, 12 runs: from 8 s (10 atoms, 1,530 k-points) to 96 s (40 atoms, 81 k-points, cell with vacuum) on 16 vCPUs, summing to 7.7 min.", "Together these used 5.1 vCPU-hours.", "These runs were for 7 cuts of its faces together."]}}